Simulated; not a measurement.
{"formula": "BaMgZnO3", "space_group": "Cmcm", "property": "band gap under pressure", "method": {"name": "r²SCAN, from cells of slightly less and more volume with the shape and atoms relaxed, at 0 K", "program": "dft", "known_error": "In our tests of r²SCAN on nine mostly stiff crystals without moments, the gap's dE/d ln V was on average 1.0 eV from the measured one and its dE/dP 7 meV per GPa, though a soft crystal's error per GPa can be many times that."}, "notes": ["The remaining notes are on the crystal's structure and ground state.", "The gap in r²SCAN is typically 20 to 30% too narrow, by our tests."], "caution": "Some of these results are doubtful; see the notes after them.", "values": {"gap_slope_with_pressure_meV_per_GPa": 49.0, "gap_slope_with_log_volume_eV": -5.72, "least_direct_gap_slope_with_log_volume_eV": -5.8, "hydrostatic_bulk_modulus_GPa": 117}, "structure": {"cell": {"a": 5.556, "b": 10.366, "c": 5.567}, "sites": [["Ba", "4c", 0, 0.2387, 0.25], ["Mg", "4c", 0, 0.555, 0.25], ["Zn", "4c", 0, 0.9366, 0.25], ["O", "4c", 0, 0.7462, 0.25], ["O", "8e", 0.2512, 0, 0]], "relaxed_in": "r²SCAN", "starting_structure": "a calculated one from the Alexandria database"}, "ground_state": {"method": "r²SCAN", "program": "dft", "energy_above_hull_meV_per_atom": 80, "band_gap_eV": 2.97, "magnetic_order": "none"}, "notes_on_the_results": {"notes": ["With 2% less and more volume (steps of 0.02 in ln V), and the shape and atoms relaxed, the pressure changes by +2.44 and −2.23 GPa, which is a bulk modulus of 117 GPa. Each 1% of volume changes a by 0.28%, b by 0.45% and c by 0.27%.", "The r²SCAN gap changes by +115 meV when squeezed and by −113 meV when stretched, so dE/d ln V is −5.72 eV and dE/dP is 49.0 meV per GPa.", "The least direct gap changes by +117 meV when squeezed and by −115 meV when stretched, so its dE/d ln V is −5.80 eV and its dE/dP is 49.6 meV per GPa.", "A small strain leads to a lower energy, so the structure may be unstable, and these results are for it with its symmetry kept."]}, "run_times": {"this_property": ["r²SCAN relaxation in a fixed cell, 6 runs (12 atoms, 300 k-points): from 8 s (2 steps) to 14 s (3 steps) on 16 vCPUs (AMD EPYC), summing to 66 s.", "r²SCAN single point with band energies, 3 runs (12 atoms, 72 k-points, bands at 51 k-points): 12 to 14 s each on 4 vCPUs (Intel Xeon), summing to 39 s.", "Together these used 20 vCPU-minutes."]}}